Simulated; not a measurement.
{"formula": "ScNbO4", "space_group": "P2/c", "property": "point defect", "of": {"defect": "F on O's site", "site": ["O", "4g", 0.2815, 0.3937, 0.0621]}, "method": {"name": "HSE06 supercell at one k-point, with the atoms relaxed from where r²SCAN left them after a search in PBEsol, and corrected for its size, with r²SCAN's changes of energy in a larger supercell of 240 atoms", "program": "VASP 6.6.1, with our DFT code for the band gap and the permittivities, and pydefect 0.10.1 for the correction", "known_error": "Twenty donors' levels were 0.13 eV from measured ones on average, but the eight deeper than 0.1 eV were 0.3 off and the worst 1.2; those tests had no larger supercell and no relaxation in the hybrid."}, "notes": ["A charge more negative than −1 would be unusual for this defect, and isn't counted. Its last electrons may be trapped on the host's atoms beside it.", "Only the nearest neighbours are listed, so longer bonds may be left out. An element's sites are numbered in the order in which the structure lists them.", "In such a compound of Nb, HSE06's gap may be too wide as well as too narrow, and the levels' depths err with it.", "The remaining notes are on the crystal's structure and ground state.", "In a wide-gap oxide of Ti, V, Nb, Ta, Mo or W, the gap in r²SCAN is typically 0 to 15% below the measured edge of absorption, by our tests."], "caution": "Some of these results are doubtful; see the notes after them.", "values": {"host_band_gap_eV": 5.21, "stable_charges": null, "transition_levels": [{"charges": "+1/0", "above_valence_band_eV": 4.34, "below_conduction_band_eV": 0.87}], "capture_of_a_carrier": {"charge_before": 0, "captures": "hole", "zero_phonon_line_eV": 4.34, "relaxation_energy_eV": 1.08, "mean_phonon_energy_meV": 83, "huang_rhys_factor": 12.9, "classical_barrier_to_nonradiative_capture_eV": 2.47, "emission_peak_if_radiative_eV": 3.26, "emission_width_at_300_K_eV": 0.73}}, "structure": {"cell": {"a": 4.821, "b": 5.689, "c": 5.093, "beta": 91.08}, "sites": [["Sc", "2e", 0, 0.1824, 0.25], ["Nb", "2f", 0.5, 0.6838, 0.25], ["O", "4g", 0.236, 0.1144, 0.5928], ["O", "4g", 0.2815, 0.3937, 0.0621]], "relaxed_in": "r²SCAN", "starting_structure": "a calculated one from the Materials Project"}, "ground_state": {"method": "r²SCAN", "program": "our DFT code", "energy_above_hull_meV_per_atom": 0, "magnetic_order": "none"}, "notes_on_the_results": {"notes": ["Charges from +1 to −3 were calculated, in a supercell of 96 atoms whose images lie 11.2 Å apart. There, at one mean-value k-point, away from Γ, VASP relaxed 33 defect structures with PBEsol, and then, with r²SCAN, the best at each charge that the defect held. A relaxation stops, often at its first step in the second functional, once it is predicted to gain under 4 meV more in the first or 8 meV in the second, and that gain is counted. One that runs out of steps may have up to 50 meV left. The size correction (after Kumagai and Oba) uses a static permittivity of 19 to 32 by axis. Each of two sites of O had its own search through the charges. The numbers here are for the site O2, on which the defect costs least in r²SCAN, to within 0.05 eV, at a charge of 0.", "VASP then relaxed the perfect cell and six of the defect's structures in HSE06, on the same lattice. The perfect cell's atoms moved by up to 0.02 Å, which gained 0.12 eV, and the defect's structures were given the same moves beforehand. The valence-band top is the perfect cell's highest level, moved by r²SCAN's step from its k-point to the true top. The gap of 5.21 eV is HSE06's by our DFT code on r²SCAN's structure, plus the 0.08 eV by which relaxing widened it at the cell's k-point.", "At a charge of −1 it was run only without spin, between two states that have spin. So a lower state there may have been missed, and the level that skips it isn't settled.", "With r²SCAN, VASP also relaxed the states that are stable or nearly so in a larger supercell, of 240 atoms whose images lie 15.4 Å apart, and corrected them likewise. That changed their energies by −0.01 eV at +1, −0.01 eV at 0, +0.10 eV at −1 and +0.25 eV at −3. HSE06 wasn't run in that cell, and its energies at those charges are given the same changes.", "As the Fermi level rises through the gap, the defect's charge seems to go from +1 to 0, then −2. (+1/0) lies 4.34 eV above the valence-band top and 0.87 eV below the conduction-band bottom. (0/−2) isn't settled, and came out 4.65 eV above the valence-band top and 0.56 eV below the conduction-band bottom. It takes more than one electron at once, but there the charge −1 lies 0.04 eV higher, so near that a negative U isn't shown.", "Counting from the valence-band top, the study from r²SCAN's energies, in HSE06's gap of 5.13 eV on r²SCAN's structure, has (+1/0) at 4.29 eV; (0/−1) unsettled at 4.80 eV. That study's energy at a charge of 0 isn't plain r²SCAN's, whose self-interaction tends to spread a carrier. The trapped electron's energy is taken from its orbital, as calculated in the same structure without that carrier.", "At a charge of +1, it has 1 Sc at 2.11 Å, 2 Nb at 2.19 to 2.35 Å and 1 O at 2.54 Å, where O had 2 Nb at 1.96 to 2.16 Å, 1 Sc at 2.07 Å and 1 O at 2.51 Å. At a charge of 0, with one unpaired electron and 86% of the atoms' spin on one Nb, it has 1 Sc at 2.07 Å and 2 Nb at 2.23 to 2.31 Å, where O had 2 Nb at 1.96 to 2.16 Å and 1 Sc at 2.07 Å. At a charge of −2, with one unpaired electron and 66% of the atoms' spin on two Nb, it has 1 Sc at 2.08 Å and 2 Nb at 2.28 to 2.31 Å, where O had 2 Nb at 1.96 to 2.16 Å and 1 Sc at 2.07 Å.", "The defect's own relaxation in HSE06 gained 0.00 eV at +1, 0.01 eV at 0, 0.03 eV at −1 and 0.05 eV at −2. With self-interaction taken out, the study in r²SCAN traps an electron 0.84 eV from the conduction-band bottom, at a charge of 0. Methods can differ by half an eV or more on such a carrier, even on one structure.", "At a charge of 0 the defect can capture a hole from the valence-band top, which frees 4.34 eV. The atoms then move, by 1.6 amu^½ Å in mass-weighted distance, and give 1.08 eV to phonons, so the emission peaks at 3.26 eV. Of that relaxation, 0.30 eV is the correction for the cell's size, mostly for the ions' polarisation beyond it. The motion and its forces are only those within the cell. By the forces that set off that motion, the phonons' mean energy is 83 meV, and so the Huang–Rhys factor is 13. That makes the band 0.71 eV wide at half its height in the cold, and 0.73 eV at 300 K. The two states' parabolas cross 2.5 eV up, which is the classical barrier to capture without light. Any error in HSE06's gap passes into these energies. Stiff modes rule the phonons' mean energy, so the Huang–Rhys factor is a lower bound. In our one test, HSE06 put the emission of C in GaN 0.6 eV too low.", "The levels on the other site are only for information, and are from r²SCAN's energies in the first supercell, counted from HSE06's valence-band top. On O1 it costs 0.11 eV more in mid-gap, and has (+1/0) at 4.23 eV; (0/−1) at 4.37 eV.", "These further numbers aren't settled. A state at a charge of −3 isn't counted, since a carrier is held only weakly or loosely, and a distortion that wasn't calculated might trap it. If it is counted, then by HSE06's own states, at +1, 0, −1, −2 and −3, the uncounted state at a charge of −3 misses being stable by 0.04 eV.", "In r²SCAN another spin lay about as low at a charge of −1. The hybrid wasn't run with that spin, so such a charge may be more stable than it seems here."]}, "run_times": {"this_property": ["Our DFT code, r²SCAN single point (12 atoms, 72 k-points): 7 s on 4 vCPUs (AMD EPYC).", "Our DFT code, HSE06 single point with band energies (12 atoms, 40 k-points, bands at 12 k-points): 70 s on 16 vCPUs (AMD EPYC).", "Our DFT code, r²SCAN single point with band energies (12 atoms, 144 k-points, bands at 4 k-points): 11 s on 4 vCPUs (AMD EPYC).", "Our DFT code, r²SCAN DFPT Γ-point phonons, permittivity and Born charges with their ground state (12 atoms, 72 k-points, further k-points of its own for the field's response): 17 s on 16 vCPUs (AMD EPYC).", "pydefect, finite-size charge corrections, 53 runs: 2 to 3 s each on 4 vCPUs, summing to 2.0 min.", "Its runs, timed or not, include those on the perfect crystal, and the semilocal search for the defect's structures."]}}